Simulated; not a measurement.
{"formula": "BaFeAm2S5", "space_group": "I4/mcm", "property": "relaxed structure and formation energy", "method": {"name": "r²SCAN", "program": "dft", "known_error": "On compounds of Pa to Cm in our tests, with or without rVV10, it missed over 50 measured formation enthalpies by 0.07 to 0.08 eV per atom and 147 volumes by 2.2% on average."}, "notes": ["DFT took every step of the relaxation. No distortion of lower symmetry was looked for, except any that an order of spins or orbitals brings, so the crystal may be unstable against one.", "The values with spin–orbit coupling rest on a further run, with no atom moved and the spins started along c. All the others leave it out. With Pa to Cm we haven't tested the coupling's effect on the formation energy against measurement, and it can differ much between functionals and between programs.", "The hull is built from a list of measured and predicted phases of these elements, in the same method. Most of those were relaxed by a learned potential and then loosely by DFT, which in a few left the potential's cell as it was.", "In our tests the cohesive energies of 22 transition metals missed by 0.4 eV per atom on average, and a compound carries its elements' errors in proportion.", "In our tests the cohesive energies of Th to Cm missed by up to 1 eV per atom.", "The density takes Am's mass number as 243.", "The states at the Fermi level are averaged over about 0.1 eV.", "A label such as S1 counts that element's sites, in the structure's order.", "Our list of phases has no other structure of this formula, so none was compared.", "Nearly all the compounds of Am from which the hull is built are copies of like elements' compounds, so a missing competing phase is likelier than usual.", "A partly filled 5f shell has several states in r²SCAN, and a calculation can end in one that is up to 0.1 eV per atom above the lowest, with another gap and another ranking of the magnetic orders. In our tests against measurement, r²SCAN bound trivalent americium too weakly, by about 0.8 eV for each Am atom, and tetravalent by 0.4. So it can make americium divalent where it really isn't.", "The moments on americium are the spins alone, without the orbital moment. In trivalent americium, the usual kind, the orbital moment cancels the spin, so americium may really have no moment.", "Americium has no stable isotope, so this crystal is radioactive.", "r²SCAN puts the filled 5f levels of americium too high and the empty ones too low, which can close a gap, and then makes its magnetic order unreliable.", "Without a U, r²SCAN can turn an insulating sulfide or selenide with moments into a metal, as r²SCAN did GaV₄S₈ in our tests, though most such metals had no gap in HSE06 either.", "r²SCAN can give a metal moments that are too large, or that the real one lacks, and can choose the wrong order."], "structure": {"cell": {"a": 7.852, "c": 13.4}, "sites": [["Ba", "4a", 0, 0, 0.25], ["Fe", "4b", 0, 0.5, 0.25], ["Am", "8h", 0.1625, 0.6625, 0], ["S", "4c", 0, 0, 0], ["S", "16l", 0.1504, 0.6504, 0.3618]], "relaxed_in": "r²SCAN", "before_relaxation": {"source": "a guess, made by putting other elements into another crystal's structure, with its cell estimated from like compounds, by learned potentials and a fit to DFT's volumes", "space_group": "I4/mcm", "cell": {"a": 7.829, "c": 13.496}, "sites": [["Ba", "4a", 0, 0, 0.25], ["Fe", "4b", 0, 0.5, 0.25], ["Am", "8h", 0.1619, 0.6619, 0], ["S", "4c", 0, 0, 0], ["S", "16l", 0.1476, 0.6476, 0.3661]]}}, "values": {"formation_energy_eV_per_atom": -1.825, "energy_above_hull_meV_per_atom": 8, "cohesive_energy_eV_per_atom": 4.72, "band_gap_eV": 0.0, "states_at_fermi_level_per_eV_per_atom": 0.83, "unenhanced_sommerfeld_coefficient_mJ_per_K2_per_mol_of_atoms": 1.95, "density_g_per_cm3": 6.75, "volume_Å3_per_atom": 22.95, "magnetic_order": "ferrimagnetic", "kind_of_order_is_decided_in_this_method": true, "net_moment_μB_per_formula_unit": 8.0, "formation_energy_with_spin_orbit_eV_per_atom": -1.846, "band_gap_with_spin_orbit_eV": 0.0, "states_at_fermi_level_with_spin_orbit_per_eV_per_atom": 0.91, "dimensions_of_bonding": 3, "is_polar": false, "nearest_neighbours_Å": {"Fe–S": 2.24, "Am–S": 2.78, "Ba–S": 3.34}, "neighbours": {"Ba": "10 S (8 at 3.34 and 2 at 3.35 Å)", "Fe": "4 S at 2.24 Å [FeS₄ tetrahedron, angles 96 to 116°]", "Am": "8 S (2 at 2.78, 2 at 2.94 and 4 at 3.08 Å)", "S1": "4 Am at 2.94 Å and 2 Ba at 3.35 Å", "S2": "1 Fe at 2.24 Å, 3 Am (1 at 2.78 and 2 at 3.08 Å) and 2 Ba at 3.34 Å"}, "shortest_distances_of_other_pairs_Å": {"Am–Am": 3.61, "Fe–Am": 3.81, "Ba–Fe": 3.93}, "lowest_mixture_of_other_formulas": [{"formula": "Am3S4", "space_group": "I-43d", "share_of_atoms": 0.518, "formation_energy_eV_per_atom": -2.149, "structure_is_by_analogy": true}, {"formula": "Ba7Fe6S14", "space_group": "C2/c", "share_of_atoms": 0.25, "formation_energy_eV_per_atom": -1.602, "structure_is_from": "the Materials Project"}, {"formula": "Ba5Fe4S11", "space_group": "Pmn2_1", "share_of_atoms": 0.123, "formation_energy_eV_per_atom": -1.556, "structure_is_from": "the Materials Project"}, {"formula": "BaFe2S4", "space_group": "I422", "share_of_atoms": 0.108, "formation_energy_eV_per_atom": -1.173, "structure_is_from": "the Materials Project"}], "energy_above_that_mixture_meV_per_atom": 8}, "notes_on_the_results": {"notes": ["Through its 10 S, Ba shares faces with 8 Am, edges with 4 Ba and 4 Fe, and corners with 2 Ba and 8 Am. Through its 4 S, Fe shares edges with 4 Ba and 4 Am, and corners with 4 Am. Through its 8 S, Am shares faces with 4 Ba and 5 Am, edges with 2 Fe, and corners with 4 Ba, 2 Fe and 2 Am.", "The formation energy is relative to bcc Ba, ferromagnetic bcc Fe, distorted double hcp Am (antiferromagnetic in r²SCAN, unlike the real metal) and orthorhombic S₈.", "The relaxed crystal is itself among the listed phases, one built by analogy with a form of BaSm₂FeS₅."]}, "run_times": {"relaxation_and_ground_state": ["r²SCAN single point, 3 runs (18 atoms, spin-polarised): from 74 s (3×3×3 k-mesh) to 96 s (75 k-points, light settings) on 4 vCPUs (Intel Xeon), summing to 4.3 min.", "r²SCAN single point, 24 runs (spin-polarised): from 18 s to 6.5 min (both of those: 18 atoms, 75 k-points, light settings) on 16 vCPUs, summing to 32 min.", "r²SCAN relaxation, 2 runs (18 atoms, 5×5×5 k-mesh, spin-polarised): 98 s (6 steps) and 2.5 min (5 steps) on 16 vCPUs.", "r²SCAN single point with band energies, 2 runs (18 atoms, 245 k-points, spin-polarised): 49 s (bands at 6 k-points) and 1.7 min (bands at 70 k-points) on 16 vCPUs (Intel Xeon).", "r²SCAN single point with density of states (18 atoms, 75 k-points, 600-point k-mesh for the density of states, spin-polarised): 45 s on 16 vCPUs (Intel Xeon).", "r²SCAN+SOC single point with density of states (18 atoms, 75 k-points, 600-point k-mesh for the density of states): 8.4 min on 16 vCPUs (Intel Xeon).", "Together these used 13 vCPU-hours."]}}